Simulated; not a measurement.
{"formula": "Zn2Sn3O8", "space_group": "P6_3mc", "property": "effective masses", "method": {"name": "r²SCAN without spin–orbit coupling or phonons, as the bare bands' conductivity masses, averaged over each edge's carriers at 300 K", "program": "The DFT code and BoltzTraP2 26.3.1", "known_error": "We have no test on bands as narrow as its holes', whose masses depend strongly on the functional, and whose real carriers often hop as small polarons, while in our tests the electrons' masses of 12 semiconductors were 8% off HSE06's."}, "notes": ["A carrier's mass is the harmonic mean over directions.", "The distance to the next band is the least at one k-point, among the states within 0.1 eV of the edge.", "The remaining notes are on the crystal's structure and ground state.", "The gap of an oxide of Zn, Cd, In or tetravalent Sn in r²SCAN is often half the real one."], "caution": "Some of these results are doubtful; see the notes after them.", "structure": {"cell": {"a": 6.249, "c": 9.31}, "sites": [["Zn", "2b", "1/3", "2/3", 0], ["Zn", "2b", "1/3", "2/3", 0.3648], ["Sn", "6c", 0.1641, 0.8359, 0.6609], ["O", "2a", 0, 0, 0.0473], ["O", "2b", "1/3", "2/3", 0.7789], ["O", "6c", 0.1661, 0.8339, 0.267], ["O", "6c", 0.484, 0.516, 0.5357]], "relaxed_in": "r²SCAN", "starting_structure": "a calculated one from the Materials Project"}, "values": {"electron_mass_mₑ": 0.25, "electron_masses_by_direction_mₑ": {"in the ab plane": 0.24, "along c": 0.28}, "electron_density_of_states_mass_mₑ": 0.25, "effective_density_of_conduction_states_at_300_K_per_cm3": 3.1e+18, "conduction_bottom_at": "Γ", "distance_to_the_next_conduction_band_eV": 2.0, "hole_mass_mₑ": 8.7, "hole_masses_by_direction_mₑ": {"in the ab plane": 12, "along c": 5.7}, "hole_density_of_states_mass_mₑ": 21, "effective_density_of_valence_states_at_300_K_per_cm3": 2.3e+21, "valence_top_at": "M", "distance_to_the_next_valence_band_eV": 0.0}, "ground_state": {"method": "r²SCAN", "program": "dft", "energy_above_hull_meV_per_atom": 84, "magnetic_order": "none"}, "notes_on_the_results": {"notes": ["HSE06 puts the valence top at H, so the holes' masses may differ from these.", "The remaining notes are on the crystal's structure and ground state.", "Learned potentials relaxed some other structures of this formula and put them higher, and DFT didn't calculate them, so one may still be lower."]}, "run_times": {"this_property": ["r²SCAN single point with band energies, 5 runs (26 atoms, 48 k-points): from 14 s (bands at 24 k-points) to 87 s (bands at 320 k-points) on 16 vCPUs (AMD EPYC), summing to 3.6 min.", "r²SCAN single point with band energies (26 atoms, 48 k-points, bands at 6 k-points): 36 s on 4 vCPUs (AMD EPYC).", "BoltzTraP2, band interpolation and Boltzmann transport (26 atoms, 8 bands, 181 irreducible k-points): 16 s on 4 vCPUs (AMD EPYC).", "Together these used 62 vCPU-minutes."]}}